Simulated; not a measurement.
{"formula": "SrLa2HfO6", "space_group": "R3", "property": "electric field gradients and quadrupole couplings", "method": {"name": "r²SCAN", "program": "dft", "known_error": "In our tests on 74 crystals, 83 quadrupole couplings of various elements lay typically 10% from the measured ones, and within 25% four times in five, though small ones can be far off."}, "notes": ["The gradients are for atoms at rest. Vzz is the tensor's principal value of largest size. A coupling is the size of eQVzz/h, for the isotope's tabulated quadrupole moment Q (Stone, IAEA, INDC(NDS)-0833, 2021). A site's number counts its element's sites in the structure's order.", "Spin–orbit coupling is left out, which can move the gradients at and beside Hf. In our tests it moved some heavy elements' by next to nothing, and Bi's in Bi₂Se₃ by over half.", "The remaining notes are on the crystal's structure and ground state.", "The gap in r²SCAN is typically 20 to 30% too narrow, by our tests."], "caution": "Some of these results are doubtful; see the notes after them.", "values": {"sites": {"Sr": {"Vzz_1e21_V_per_m2": 5.48, "asymmetry": 0.0, "isotope": "87Sr", "quadrupole_coupling_size_MHz": 40.4, "highest_NQR_line_MHz": 6.74}, "La1": {"Vzz_1e21_V_per_m2": 20.6, "asymmetry": 0.0, "Vzz_axis": "along c", "isotope": "139La", "quadrupole_coupling_size_MHz": 103, "highest_NQR_line_MHz": 22.0}, "La2": {"Vzz_1e21_V_per_m2": 8.88, "asymmetry": 0.0, "Vzz_axis": "along c", "isotope": "139La", "quadrupole_coupling_size_MHz": 44.2, "highest_NQR_line_MHz": 9.48}, "Hf": {"Vzz_1e21_V_per_m2": 6.73, "asymmetry": 0.0, "isotope": "177Hf", "quadrupole_coupling_size_MHz": 548, "highest_NQR_line_MHz": 117}, "O1": {"Vzz_1e21_V_per_m2": 0.67, "asymmetry": 0.89, "isotope": "17O", "quadrupole_coupling_size_MHz": 0.414, "highest_NQR_line_MHz": 0.111}, "O2": {"Vzz_1e21_V_per_m2": -1.47, "asymmetry": 0.75, "isotope": "17O", "quadrupole_coupling_size_MHz": 0.91, "highest_NQR_line_MHz": 0.251}}}, "structure": {"cell": {"a": 6.019, "c": 15.192}, "sites": [["Sr", "3a", 0, 0, 0], ["La", "3a", 0, 0, 0.228], ["La", "3a", 0, 0, 0.7294], ["Hf", "3a", 0, 0, 0.5098], ["O", "9b", 0.0538, 0.3409, 0.1129], ["O", "9b", 0.0648, 0.6626, 0.2699]], "relaxed_in": "r²SCAN", "starting_structure": "a calculated one from the Alexandria database"}, "ground_state": {"method": "r²SCAN", "program": "dft", "energy_above_hull_meV_per_atom": 75, "magnetic_order": "none"}, "notes_on_the_results": {"notes": ["Where the asymmetry is near 1, Vzz's sign and axis say little."]}, "run_times": {"this_property": ["r²SCAN single point with electric field gradients (10 atoms, 6×6×6 k-mesh): 19 s on 4 vCPUs (AMD EPYC)."]}}